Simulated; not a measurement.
{"formula": "Ac3Si2S8I", "space_group": "C2/c", "property": "point defect", "of": {"defect": "I vacancy"}, "method": {"name": "HSE06 supercell at one k-point, with the atoms held where r²SCAN+rVV10 left them after a search in PBEsol, and corrected for its size", "program": "VASP 6.6.1, with our DFT code for the band gap and the permittivities, and pydefect 0.10.1 for the correction", "known_error": "Seven anion vacancies' levels were 0.5 eV from measured ones on average."}, "notes": ["Charges from +1 to −1 were calculated, in a supercell of 84 atoms whose images lie 11.1 Å apart. There, at one mean-value k-point, away from Γ, VASP relaxed seven defect structures with PBEsol, and then, with r²SCAN+rVV10, the best at each charge that the defect held. A relaxation stops, often at its first step in the second functional, once it is predicted to gain under 4 meV more in the first or 8 meV in the second, and that gain is counted. One that runs out of steps may have up to 50 meV left. The size correction (after Kumagai and Oba) uses a static permittivity of 10.8 to 12.1 by axis.", "Only the nearest neighbours are listed, so longer bonds may be left out.", "The remaining notes are on the crystal's structure and ground state.", "The gap in r²SCAN+rVV10 is typically 20 to 30% too narrow, by our tests."], "caution": "Some of these results are doubtful; see the notes after them.", "structure": {"cell": {"a": 16.533, "b": 8.113, "c": 11.149, "beta": 98.15}, "sites": [["Ac", "4e", 0, 0.0891, 0.25], ["Ac", "8f", 0.1953, 0.3831, 0.6782], ["Si", "8f", 0.1599, 0.0374, 0.0304], ["S", "8f", 0.0702, 0.1467, 0.5416], ["S", "8f", 0.1457, 0.2379, 0.1461], ["S", "8f", 0.1515, 0.1042, 0.8459], ["S", "8f", 0.2223, 0.4313, 0.4146], ["I", "4e", 0, 0.5155, 0.25]], "relaxed_in": "r²SCAN+rVV10", "starting_structure": "a guess, made by putting other elements into another crystal's structure, and relaxing or resizing it with learned potentials"}, "values": {"host_band_gap_eV": 4.01, "stable_charges": [1, -1], "transition_levels": [{"charges": "+1/-1", "above_valence_band_eV": 3.06, "below_conduction_band_eV": 0.94}]}, "ground_state": {"method": "r²SCAN+rVV10", "program": "our DFT code", "energy_above_hull_meV_per_atom": 0, "magnetic_order": "none"}, "notes_on_the_results": {"notes": ["VASP then ran HSE06 on three of the defect's structures and on the perfect cell, with the atoms held. Those are the states that were stable in r²SCAN or might become so, and the hybrid hasn't tested any other charge. The valence-band top is the perfect cell's highest level, moved by r²SCAN's step from its k-point to the true top, and the gap of 4.0 eV is HSE06's by our DFT code. These values leave out spin–orbit coupling, which narrows the ground state's gap by 0.08 eV.", "As the Fermi level rises through the gap, the defect's charge goes from +1 to −1. (+1/−1) lies 3.06 eV above the valence-band top and 0.94 eV below the conduction-band bottom. It takes more than one electron at once (negative U), and there the charge 0 lies 0.53 eV higher.", "Counting from the valence-band top, the study from r²SCAN+rVV10's energies, in the same gap, has (+1/−1) at 2.94 eV.", "At a charge of +1, its 3 nearest Ac (at first 3.46 to 3.53 Å away) move about 0.2 Å outwards, and its 8 nearest S (at first 3.61 to 4.02 Å away) move about 0.05 Å inwards. At a charge of −1, one S atom nearby moves 2.9 Å, into the empty site, and then has 2 Ac at 2.85 Å.", "HSE06 often makes so wide a gap too narrow, by a few tenths of an eV or, in the widest, by over 2 eV, so levels may lie further from one edge or both than is given, and one just inside the true gap may be missed."]}, "run_times": {"this_property": ["Our DFT code, r²SCAN single point (28 atoms, 18 k-points): 1.7 min on 4 vCPUs (Intel Xeon).", "Our DFT code, r²SCAN single point (28 atoms, 64 k-points): 20 s on 16 vCPUs (AMD EPYC).", "Our DFT code, r²SCAN single point with band energies, 4 runs (28 atoms): from 19 s (18 k-points, bands at 24 k-points) to 1.9 min (18 k-points, bands at 50 k-points) on 16 vCPUs, summing to 3.4 min.", "Our DFT code, HSE06 single point with band energies (28 atoms, 9 k-points, bands at 1 k-point): 5.7 min on 32 vCPUs (Intel Xeon).", "Our DFT code, r²SCAN DFPT Γ-point phonons, permittivity and Born charges with their ground state (28 atoms, 18 k-points, 144-point k-mesh for the field's response in a reduced basis): 85 min on 16 vCPUs (Intel Xeon).", "pydefect, finite-size charge corrections, 10 runs: 2 to 3 s each on 4 vCPUs (Intel Xeon), summing to 22 s.", "Its runs, timed or not, include those on the perfect crystal, and the semilocal search for the defect's structures."]}}